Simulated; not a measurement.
{"formula": "LaAuZnAl2", "space_group": "I-4m2", "property": "Mössbauer parameters", "of": {"nucleus": "197Au"}, "method": {"name": "r²SCAN", "program": "dft", "known_error": "Those of linear gold(I) were 11 to 38% too small, and those of square-planar gold(III) up to 1.9 mm/s off, most of all where the measured one is near zero."}, "notes": ["Spin–orbit coupling is left out, which can move the gradients at and beside Au. In our tests it moved some heavy elements' by next to nothing, and Bi's in Bi₂Se₃ by over half.", "The line was fitted to shifts from −1.47 to +2.45 mm/s, so one outside that range may be further off."], "structure": {"cell": {"a": 4.414, "c": 10.557}, "sites": [["La", "2a", 0, 0, 0], ["Au", "2c", 0, 0.5, 0.25], ["Zn", "2d", 0, 0.5, 0.75], ["Al", "4e", 0, 0, 0.3767]], "relaxed_in": "r²SCAN", "starting_structure": "a calculated one from the Alexandria database"}, "values": {"sites": {"Au": {"isomer_shift_mm_per_s": null, "quadrupole_splitting_mm_per_s": -1.2, "Vzz_1e21_V_per_m2": -11.3, "asymmetry": 0, "Vzz_axis": "along c"}}}, "ground_state": {"method": "r²SCAN", "program": "dft", "energy_above_hull_meV_per_atom": 64, "magnetic_order": "none"}, "notes_on_the_results": {"notes": ["The parameters are for atoms at rest. Velocities are for the γ ray of 77.3 keV. The splitting has the sign of eQVzz, for the ground level's tabulated quadrupole moment Q of +547 mb (Stone, IAEA, INDC(NDS)-0833, 2021).", "At Au the isomer shift comes out as +4.21 mm/s.", "By Löwdin's projections in the DFT code, Au's d orbitals hold 9.59 electrons, and dxy + dx²−y² − (dxz + dyz)/2 − dz² is +0.02, with z along the axis of Vzz. These counts move charge from anions to cations, so they compare only between sites with like neighbours, and to about 0.03 electron. A positive imbalance makes Vzz more positive, but uneven p orbitals, which aren't counted, often outweigh it.", "The isomer shift is against a source in Pt, from the density at the nucleus by a straight line that is fitted to the measured shifts of 12 sites. It misses those by nearly a fifth of their range, so the shift isn't given as a value."]}, "run_times": {"this_property": ["r²SCAN single point with electric field gradients (5 atoms, 4,000 k-points): 83 s on 4 vCPUs (Intel Xeon).", "r²SCAN single point with electric field gradients on a coarser k-mesh as a check (5 atoms, 1,944 k-points): 43 s on 4 vCPUs (Intel Xeon).", "r²SCAN single point (5 atoms, 864 k-points): 22 s on 4 vCPUs (AMD EPYC).", "Together these used 9.9 vCPU-minutes."]}}